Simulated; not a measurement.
{"material": "amorphous Sc₀.₉Hf₀.₁O₁.₅₅ on InP", "family": "amorphous insulators on silicon, germanium and other cubic channels", "design": {"channel": "InP", "host": "Sc", "guest": "Hf", "share": 0.1, "nitrogen": 0}, "what": "one periodic stack of amorphous Sc₀.₉Hf₀.₁O₁.₅₅ and InP(001), with two interfaces", "formula": "Hf6In48Sc52O102P40", "method": "A stack is periodic, with two abrupt interfaces on InP(001), and has no native oxide, interlayer, hydrogen or fixed charge. Both of the channel's faces end in In. The insulator has just enough extra anions to take the electrons of the faces' cut bonds. The insulator was melted and quenched between the faces by the learned potential PET-MAD, with every mass set to 25 u, under restraints that keep the channel whole, its back bonds free of anions, the anions apart and the film unpolarised. Then r²SCAN relaxed it for up to about eight steps at one k-point, with the channel's inner planes held, and lined up the two sides by the potentials at their atoms. The insulator's edges are medians over 6 cells of the glass alone, which PET-MAD quenched and r²SCAN relaxed. They are from PBE0 with 1/ε∞ of exact exchange, in one snapshot of PET-MAD's zero-point and 300 K vibrations. The channel's edges are HSE06's at r²SCAN's lattice, with the valence edge raised as spin–orbit coupling raises r²SCAN's. The code is our DFT code, but for the channel's lattice and spin–orbit shift and the glass's ε∞, which are VASP's.", "check_against_measurements": {"summary": "This method failed its check, against internal photoemission from one group on 12 channels and photoemission from seven groups on silicon. Between channels, a change in the insulator's conduction edge over the channel's valence edge was 0.68 eV off (root mean square), where 0.5 was allowed and predicting no change gives 0.70. A change of insulator was 0.69 eV off for electrons, against 0.64, and 0.87 for holes, against 0.92. Without silica, both were about twice as far off as predicting no change. Against internal photoemission, the conduction edges of insulators other than silica lay 0.5 eV too low on silicon, on average, and 0.5 eV too high on germanium. Barriers for holes were 0.7 eV too high on average, and Al₂O₃'s and HfO₂'s on silicon 0.9 to 2.3 eV too high. Nine of the alloy channels weren't compared, SiGe among them. The channel's gap, which the barrier for electrons subtracts, is unchecked, as are the density, the permittivity and the bonds.", "properties": {}}, "caveats": ["The potential feels no long-range field, and it sets where the ions near the interface end up, and so the interface's dipole. Melting eight pairs again in r²SCAN moved their mean barriers by up to 0.7 eV, and the standard errors leave that out.", "A stack has a gap if r²SCAN gives it over 0.3 eV at its one k-point. The others are averaged in, and the mean is unsound if they are the majority.", "By our own rule, a cell is partly crystallised if its cations' strongest Bragg peak is over half a perfect crystal's. Glassy ones have 0.15 to 0.4 of it, and some lie between.", "The hybrid's gaps of these glasses can miss those of real films by about 2 eV either way. Silica's is 9.9 eV against a measured 8.9 (Afanas'ev and Stesmans, 2000)."], "this_stack": {"electron_barrier_ev": 2.487, "hole_barrier_ev": 2.031, "r2scan_gap_at_one_k_point_ev": 1.642}, "mean_of_all_stacks": {"electron_barrier_ev": 2.581, "hole_barrier_ev": 1.937, "percent_with_a_gap": 100.0}, "partly_crystallised": false, "strongest_bragg_peak_of_the_cations": 0.281, "mean_atom_of_the_channel_faces": {"bonds_to_insulator_anions": 2.25, "bonds_to_insulator_cations": 0.312, "bonds_along_the_face": 0.0, "share_with_under_four_bonds": 0.0}, "largest_force_left_ev_angstrom": 0.16, "quench_ps": 14.1, "structure_from_learned_potential": {"lattice_angstrom": [[11.81, 0.0, 0.0], [0.0, 11.81, 0.0], [0.0, 0.0, 33.457]], "sites_fractional": [["In", 0.9845, 0.0142, 0.4492], ["In", 0.2456, 0.233, 0.4282], ["In", 0.0069, 0.5203, 0.4527], ["In", 0.2537, 0.7342, 0.4395], ["In", 0.495, 0.9455, 0.4456], ["In", 0.7794, 0.2829, 0.4542], ["In", 0.5245, 0.5337, 0.4453], ["In", 0.7617, 0.7648, 0.4373], ["P", 0.1179, 0.382, 0.3966], ["P", 0.394, 0.106, 0.4012], ["P", 0.1204, 0.8772, 0.405], ["P", 0.3815, 0.6181, 0.3948], ["P", 0.6311, 0.3798, 0.4041], ["P", 0.8686, 0.1378, 0.4004], ["P", 0.6274, 0.8719, 0.3922], ["P", 0.8837, 0.6243, 0.3996], ["In", 0.998, 0.2509, 0.354], ["In", 0.2477, 0.9948, 0.3558], ["In", 0.0046, 0.7537, 0.3549], ["In", 0.2477, 0.4966, 0.3526], ["In", 0.5079, 0.2528, 0.356], ["In", 0.7548, 0.0093, 0.3538], ["In", 0.4983, 0.7477, 0.3508], ["In", 0.7518, 0.5007, 0.3549], ["P", 0.125, 0.125, 0.3089], ["P", 0.375, 0.375, 0.3089], ["P", 0.125, 0.625, 0.3089], ["P", 0.375, 0.875, 0.3089], ["P", 0.625, 0.125, 0.3089], ["P", 0.875, 0.375, 0.3089], ["P", 0.625, 0.625, 0.3089], ["P", 0.875, 0.875, 0.3089], ["In", 0.0, 0.0, 0.2647], ["In", 0.25, 0.25, 0.2647], ["In", 0.0, 0.5, 0.2647], ["In", 0.25, 0.75, 0.2647], ["In", 0.5, 0.0, 0.2647], ["In", 0.75, 0.25, 0.2647], ["In", 0.5, 0.5, 0.2647], ["In", 0.75, 0.75, 0.2647], ["P", 0.125, 0.375, 0.2206], ["P", 0.375, 0.125, 0.2206], ["P", 0.125, 0.875, 0.2206], ["P", 0.375, 0.625, 0.2206], ["P", 0.625, 0.375, 0.2206], ["P", 0.875, 0.125, 0.2206], ["P", 0.625, 0.875, 0.2206], ["P", 0.875, 0.625, 0.2206], ["In", 0.0, 0.25, 0.1765], ["In", 0.25, 0.0, 0.1765], ["In", 0.0, 0.75, 0.1765], ["In", 0.25, 0.5, 0.1765], ["In", 0.5, 0.25, 0.1765], ["In", 0.75, 0.0, 0.1765], ["In", 0.5, 0.75, 0.1765], ["In", 0.75, 0.5, 0.1765], ["P", 0.125, 0.125, 0.1324], ["P", 0.375, 0.375, 0.1324], ["P", 0.125, 0.625, 0.1324], ["P", 0.375, 0.875, 0.1324], ["P", 0.625, 0.125, 0.1324], ["P", 0.875, 0.375, 0.1324], ["P", 0.625, 0.625, 0.1324], ["P", 0.875, 0.875, 0.1324], ["In", 0.0027, 0.002, 0.0855], ["In", 0.2487, 0.252, 0.0876], ["In", 0.9993, 0.5009, 0.0867], ["In", 0.2505, 0.748, 0.0879], ["In", 0.507, 0.9935, 0.0909], ["In", 0.7531, 0.2545, 0.0863], ["In", 0.5041, 0.4978, 0.0869], ["In", 0.7519, 0.748, 0.0899], ["P", 0.1314, 0.3849, 0.0415], ["P", 0.3831, 0.1182, 0.0503], ["P", 0.1261, 0.8667, 0.0411], ["P", 0.3837, 0.632, 0.0431], ["P", 0.6337, 0.3789, 0.039], ["P", 0.8879, 0.1427, 0.0393], ["P", 0.6372, 0.8803, 0.0459], ["P", 0.8615, 0.619, 0.0431], ["In", 0.0397, 0.2407, 0.993], ["In", 0.2659, 0.9942, 0.0043], ["In", 0.9645, 0.7619, 0.0028], ["In", 0.2846, 0.4856, 0.9995], ["In", 0.5104, 0.2325, 0.0049], ["In", 0.7548, 0.0135, 0.0015], ["In", 0.5239, 0.7501, 0.0017], ["In", 0.7308, 0.5205, 0.9892], ["O", 0.7021, 0.4017, 0.4973], ["O", 0.687, 0.0063, 0.8878], ["Sc", 0.2702, 0.226, 0.9458], ["Sc", 0.099, 0.4372, 0.8625], ["O", 0.6343, 0.2599, 0.7539], ["Sc", 0.0767, 0.1594, 0.7259], ["O", 0.8353, 0.1728, 0.6226], ["O", 0.5165, 0.2499, 0.8388], ["Sc", 0.9361, 0.4288, 0.5392], ["O", 0.3528, 0.1887, 0.7943], ["Sc", 0.6076, 0.8606, 0.7718], ["O", 0.9943, 0.4891, 0.7016], ["O", 0.6903, 0.4092, 0.6348], ["O", 0.2482, 0.6211, 0.7443], ["O", 0.2747, 0.961, 0.8304], ["O", 0.5831, 0.1682, 0.5829], ["Sc", 0.4756, 0.3127, 0.7849], ["Sc", 0.6996, 0.8528, 0.6778], ["O", 0.9733, 0.3179, 0.8648], ["Hf", 0.8487, 0.0519, 0.8736], ["O", 0.4444, 0.3704, 0.6373], ["O", 0.1472, 0.8799, 0.9186], ["O", 0.4272, 0.5758, 0.5001], ["Sc", 0.8204, 0.6875, 0.7837], ["Sc", 0.3531, 0.0234, 0.7735], ["O", 0.7091, 0.677, 0.6588], ["O", 0.3706, 0.3331, 0.9822], ["O", 0.1792, 0.2672, 0.6349], ["Sc", 0.0889, 0.2668, 0.4939], ["Sc", 0.1694, 0.3429, 0.5785], ["Sc", 0.8874, 0.6228, 0.9063], ["O", 0.0033, 0.4031, 0.6101], ["O", 0.7447, 0.7255, 0.9118], ["O", 0.3197, 0.7795, 0.8875], ["O", 0.1997, 0.7369, 0.8114], ["Sc", 0.6761, 0.5703, 0.6118], ["Sc", 0.8373, 0.3511, 0.6148], ["O", 0.2708, 0.5703, 0.9446], ["Sc", 0.2513, 0.4887, 0.5048], ["O", 0.6942, 0.9616, 0.7288], ["O", 0.6125, 0.6308, 0.5499], ["Sc", 0.2535, 0.5721, 0.8067], ["O", 0.5097, 0.5623, 0.8826], ["Sc", 0.2896, 0.9535, 0.9005], ["O", 0.7969, 0.559, 0.7414], ["O", 0.9864, 0.2346, 0.6786], ["O", 0.8382, 0.8997, 0.4657], ["O", 0.6426, 0.6576, 0.471], ["O", 0.834, 0.5076, 0.942], ["Sc", 0.5745, 0.3314, 0.6752], ["O", 0.3694, 0.159, 0.6402], ["O", 0.2554, 0.5313, 0.8653], ["Sc", 0.3727, 0.4831, 0.9033], ["O", 0.5609, 0.0336, 0.7907], ["O", 0.0294, 0.0591, 0.6031], ["O", 0.1665, 0.6018, 0.4688], ["O", 0.8224, 0.658, 0.8413], ["Sc", 0.6412, 0.6249, 0.7142], ["O", 0.8017, 0.5061, 0.574], ["O", 0.3678, 0.0085, 0.9532], ["O", 0.1883, 0.2769, 0.8466], ["O", 0.9426, 0.3476, 0.4773], ["Sc", 0.5995, 0.1066, 0.8426], ["Sc", 0.3169, 0.2927, 0.6731], ["O", 0.0005, 0.7262, 0.9426], ["Sc", 0.1983, 0.87, 0.6756], ["Sc", 0.601, 0.1024, 0.7345], ["Sc", 0.7502, 0.0026, 0.5049], ["O", 0.4385, 0.0518, 0.7211], ["O", 0.3602, 0.3149, 0.9023], ["Sc", 0.5809, 0.6971, 0.9135], ["Sc", 0.4364, 0.2569, 0.5892], ["O", 0.4983, 0.6022, 0.6144], ["O", 0.8831, 0.9076, 0.9783], ["O", 0.0192, 0.8848, 0.777], ["Hf", 0.9449, 0.0736, 0.6579], ["O", 0.4577, 0.0555, 0.88], ["Sc", 0.2121, 0.1037, 0.617], ["Sc", 0.3183, 0.4663, 0.7293], ["O", 0.8064, 0.9656, 0.6518], ["O", 0.3015, 0.4647, 0.5647], ["O", 0.8254, 0.7817, 0.7203], ["Sc", 0.457, 0.0373, 0.6632], ["Sc", 0.9854, 0.4613, 0.7615], ["Sc", 0.0748, 0.1914, 0.8883], ["O", 0.988, 0.6439, 0.7616], ["Sc", 0.4352, 0.8126, 0.6186], ["O", 0.1746, 0.1322, 0.9863], ["O", 0.6927, 0.1612, 0.4917], ["O", 0.5688, 0.9204, 0.6371], ["O", 0.9365, 0.0532, 0.7199], ["Sc", 0.9138, 0.2488, 0.8161], ["O", 0.0514, 0.2375, 0.5502], ["Sc", 0.939, 0.655, 0.7032], ["Sc", 0.9853, 0.9023, 0.9283], ["O", 0.3992, 0.8084, 0.4695], ["Sc", 0.1215, 0.7558, 0.7566], ["O", 0.601, 0.1487, 0.6718], ["O", 0.3211, 0.9411, 0.6337], ["Hf", 0.7064, 0.4139, 0.7616], ["Sc", 0.1757, 0.685, 0.9084], ["Sc", 0.355, 0.1975, 0.8593], ["Sc", 0.3497, 0.7995, 0.8298], ["Sc", 0.203, 0.2857, 0.7875], ["O", 0.9988, 0.0943, 0.8386], ["Hf", 0.5161, 0.7492, 0.5125], ["O", 0.0696, 0.7623, 0.6939], ["O", 0.34, 0.7334, 0.6643], ["O", 0.3304, 0.4155, 0.7864], ["O", 0.197, 0.3011, 0.7206], ["O", 0.1115, 0.464, 0.8021], ["Sc", 0.5381, 0.0003, 0.9307], ["Sc", 0.6602, 0.2704, 0.5379], ["Sc", 0.7502, 0.8052, 0.8592], ["O", 0.2521, 0.4631, 0.6711], ["Sc", 0.6918, 0.0677, 0.6163], ["O", 0.7727, 0.8612, 0.7983], ["Sc", 0.7351, 0.5563, 0.5156], ["O", 0.028, 0.2675, 0.7705], ["Sc", 0.8666, 0.9255, 0.7497], ["O", 0.8523, 0.3906, 0.7903], ["O", 0.9227, 0.0729, 0.5065], ["O", 0.7741, 0.1554, 0.8327], ["Sc", 0.0757, 0.3761, 0.6669], ["O", 0.5914, 0.6145, 0.9697], ["O", 0.4475, 0.5785, 0.7093], ["O", 0.2799, 0.2068, 0.5707], ["O", 0.4331, 0.3319, 0.7172], ["O", 0.6121, 0.1017, 0.9736], ["O", 0.1201, 0.136, 0.4583], ["O", 0.1778, 0.0813, 0.768], ["O", 0.6368, 0.4548, 0.7089], ["O", 0.4315, 0.8571, 0.7772], ["O", 0.5991, 0.8976, 0.4974], ["O", 0.4333, 0.7849, 0.5611], ["O", 0.899, 0.8921, 0.8762], ["O", 0.9513, 0.087, 0.9184], ["Hf", 0.9204, 0.1291, 0.563], ["O", 0.7729, 0.0267, 0.5638], ["O", 0.8283, 0.2848, 0.5577], ["O", 0.2489, 0.3364, 0.4799], ["Sc", 0.5549, 0.6108, 0.8245], ["O", 0.4095, 0.6512, 0.7988], ["O", 0.5331, 0.8364, 0.9463], ["Sc", 0.4621, 0.5206, 0.5592], ["O", 0.1133, 0.2952, 0.9368], ["O", 0.5532, 0.7842, 0.7138], ["Sc", 0.11, 0.9879, 0.8108], ["O", 0.643, 0.6822, 0.7755], ["O", 0.2592, 0.8549, 0.7301], ["O", 0.2303, 0.1174, 0.8978], ["O", 0.0477, 0.5849, 0.8849], ["Hf", 0.3882, 0.7351, 0.7333], ["O", 0.1026, 0.4369, 0.5284], ["O", 0.5234, 0.3682, 0.5525], ["O", 0.9001, 0.5622, 0.5022], ["O", 0.1258, 0.0329, 0.6723], ["O", 0.581, 0.7665, 0.8525], ["Sc", 0.3798, 0.5649, 0.6535], ["O", 0.5839, 0.4549, 0.7971]]}, "structure_after_r2scan": {"lattice_angstrom": [[11.81, 0.0, 0.0], [0.0, 11.81, 0.0], [0.0, 0.0, 33.457]], "sites_fractional": [["In", 0.9739, 0.0125, 0.4484], ["In", 0.2362, 0.2315, 0.4288], ["In", 0.9945, 0.5194, 0.4538], ["In", 0.2449, 0.7311, 0.4385], ["In", 0.4843, 0.9452, 0.4447], ["In", 0.7654, 0.2823, 0.4528], ["In", 0.518, 0.5298, 0.4452], ["In", 0.7521, 0.7627, 0.4362], ["P", 0.1114, 0.3821, 0.3969], ["P", 0.3875, 0.1074, 0.4017], ["P", 0.1151, 0.8775, 0.4047], ["P", 0.376, 0.6158, 0.3948], ["P", 0.6251, 0.3806, 0.4027], ["P", 0.8615, 0.1377, 0.3999], ["P", 0.6197, 0.8733, 0.392], ["P", 0.8783, 0.624, 0.3995], ["In", 0.995, 0.2482, 0.3542], ["In", 0.2453, 0.9937, 0.3557], ["In", 0.0023, 0.7518, 0.3549], ["In", 0.2441, 0.493, 0.3526], ["In", 0.5045, 0.2506, 0.3556], ["In", 0.7522, 0.0068, 0.3537], ["In", 0.4949, 0.7445, 0.351], ["In", 0.7496, 0.4994, 0.3545], ["P", 0.125, 0.125, 0.3089], ["P", 0.375, 0.375, 0.3089], ["P", 0.125, 0.625, 0.3089], ["P", 0.375, 0.875, 0.3089], ["P", 0.625, 0.125, 0.3089], ["P", 0.875, 0.375, 0.3089], ["P", 0.625, 0.625, 0.3089], ["P", 0.875, 0.875, 0.3089], ["In", 0.0, 0.0, 0.2647], ["In", 0.25, 0.25, 0.2647], ["In", 0.0, 0.5, 0.2647], ["In", 0.25, 0.75, 0.2647], ["In", 0.5, 0.0, 0.2647], ["In", 0.75, 0.25, 0.2647], ["In", 0.5, 0.5, 0.2647], ["In", 0.75, 0.75, 0.2647], ["P", 0.125, 0.375, 0.2206], ["P", 0.375, 0.125, 0.2206], ["P", 0.125, 0.875, 0.2206], ["P", 0.375, 0.625, 0.2206], ["P", 0.625, 0.375, 0.2206], ["P", 0.875, 0.125, 0.2206], ["P", 0.625, 0.875, 0.2206], ["P", 0.875, 0.625, 0.2206], ["In", 0.0, 0.25, 0.1765], ["In", 0.25, 0.0, 0.1765], ["In", 0.0, 0.75, 0.1765], ["In", 0.25, 0.5, 0.1765], ["In", 0.5, 0.25, 0.1765], ["In", 0.75, 0.0, 0.1765], ["In", 0.5, 0.75, 0.1765], ["In", 0.75, 0.5, 0.1765], ["P", 0.125, 0.125, 0.1324], ["P", 0.375, 0.375, 0.1324], ["P", 0.125, 0.625, 0.1324], ["P", 0.375, 0.875, 0.1324], ["P", 0.625, 0.125, 0.1324], ["P", 0.875, 0.375, 0.1324], ["P", 0.625, 0.625, 0.1324], ["P", 0.875, 0.875, 0.1324], ["In", 0.9999, 0.0035, 0.0851], ["In", 0.251, 0.2471, 0.0861], ["In", 0.9991, 0.5015, 0.0868], ["In", 0.2501, 0.7477, 0.0881], ["In", 0.5015, 0.9989, 0.0895], ["In", 0.7523, 0.2529, 0.0857], ["In", 0.5038, 0.4969, 0.0868], ["In", 0.7517, 0.7483, 0.089], ["P", 0.1287, 0.3833, 0.0416], ["P", 0.368, 0.105, 0.0459], ["P", 0.1179, 0.8614, 0.0424], ["P", 0.3796, 0.6283, 0.0431], ["P", 0.6255, 0.3711, 0.0384], ["P", 0.8853, 0.1428, 0.0375], ["P", 0.6339, 0.8808, 0.0457], ["P", 0.859, 0.6148, 0.0426], ["In", 0.0331, 0.2512, 0.9902], ["In", 0.2316, 0.9855, 0.9952], ["In", 0.9649, 0.7546, 0.0012], ["In", 0.2858, 0.475, 0.0003], ["In", 0.5008, 0.2222, 0.0035], ["In", 0.7509, 0.0112, 0.0006], ["In", 0.5171, 0.7508, 0.0029], ["In", 0.7235, 0.5157, 0.9909], ["O", 0.6807, 0.403, 0.496], ["O", 0.6712, 0.9894, 0.8856], ["Sc", 0.2673, 0.212, 0.9432], ["Sc", 0.0797, 0.4177, 0.8622], ["O", 0.6092, 0.2506, 0.7514], ["Sc", 0.0524, 0.1513, 0.7232], ["O", 0.81, 0.1697, 0.6206], ["O", 0.4978, 0.2308, 0.8347], ["Sc", 0.92, 0.4246, 0.5398], ["O", 0.331, 0.1789, 0.7899], ["Sc", 0.5799, 0.8497, 0.7687], ["O", 0.9693, 0.4806, 0.7012], ["O", 0.6644, 0.4051, 0.6326], ["O", 0.2378, 0.6192, 0.7446], ["O", 0.2525, 0.9552, 0.8262], ["O", 0.5608, 0.167, 0.581], ["Sc", 0.4533, 0.3036, 0.7823], ["Sc", 0.6787, 0.8453, 0.6756], ["O", 0.9526, 0.3025, 0.8633], ["Hf", 0.8339, 0.0403, 0.8728], ["O", 0.419, 0.3695, 0.6359], ["O", 0.1443, 0.9239, 0.9404], ["O", 0.414, 0.5739, 0.4987], ["Sc", 0.7957, 0.6829, 0.7835], ["Sc", 0.3296, 0.0109, 0.77], ["O", 0.6933, 0.6678, 0.6583], ["O", 0.3702, 0.3299, 0.9763], ["O", 0.1548, 0.2631, 0.633], ["Sc", 0.0724, 0.2668, 0.4924], ["Sc", 0.1494, 0.3429, 0.5775], ["Sc", 0.8734, 0.6196, 0.9059], ["O", 0.9798, 0.4004, 0.6082], ["O", 0.7332, 0.723, 0.9133], ["O", 0.2658, 0.7783, 0.8873], ["O", 0.1711, 0.7246, 0.8096], ["Sc", 0.6557, 0.5681, 0.6104], ["Sc", 0.8118, 0.3481, 0.6132], ["O", 0.2635, 0.5522, 0.9447], ["Sc", 0.2368, 0.4881, 0.5042], ["O", 0.6708, 0.9533, 0.7263], ["O", 0.597, 0.6302, 0.5492], ["Sc", 0.233, 0.5599, 0.8076], ["O", 0.499, 0.5488, 0.8867], ["Sc", 0.2765, 0.9513, 0.9025], ["O", 0.7711, 0.5518, 0.7416], ["O", 0.9613, 0.2296, 0.6764], ["O", 0.829, 0.8972, 0.4651], ["O", 0.6316, 0.6572, 0.4704], ["O", 0.8243, 0.5063, 0.9428], ["Sc", 0.5506, 0.3256, 0.6738], ["O", 0.3448, 0.1555, 0.6378], ["O", 0.2344, 0.5159, 0.8675], ["Sc", 0.3619, 0.463, 0.9038], ["O", 0.5315, 0.0188, 0.7872], ["O", 0.0074, 0.0598, 0.6004], ["O", 0.155, 0.6013, 0.4682], ["O", 0.8011, 0.6529, 0.8409], ["Sc", 0.6186, 0.6162, 0.7137], ["O", 0.7826, 0.5023, 0.5735], ["O", 0.3589, 0.0304, 0.9511], ["O", 0.1694, 0.2626, 0.8435], ["O", 0.9262, 0.3468, 0.476], ["Sc", 0.581, 0.0883, 0.8392], ["Sc", 0.2918, 0.2867, 0.6716], ["O", 0.0031, 0.7242, 0.9396], ["Sc", 0.1678, 0.8643, 0.6721], ["Sc", 0.5762, 0.0927, 0.7313], ["Sc", 0.7352, 0.0019, 0.5023], ["O", 0.4152, 0.0374, 0.7175], ["O", 0.3482, 0.2972, 0.8975], ["Sc", 0.5696, 0.6868, 0.916], ["Sc", 0.4145, 0.256, 0.5872], ["O", 0.4788, 0.6022, 0.6129], ["O", 0.878, 0.9004, 0.9781], ["O", 0.9955, 0.8764, 0.7742], ["Hf", 0.9201, 0.07, 0.6555], ["O", 0.4402, 0.0371, 0.8772], ["Sc", 0.188, 0.1004, 0.6144], ["Sc", 0.2977, 0.4629, 0.7274], ["O", 0.7822, 0.9611, 0.649], ["O", 0.284, 0.4673, 0.5653], ["O", 0.8017, 0.7749, 0.7196], ["Sc", 0.4332, 0.0314, 0.6595], ["Sc", 0.9617, 0.4533, 0.7613], ["Sc", 0.0587, 0.1802, 0.8871], ["O", 0.964, 0.6354, 0.7601], ["Sc", 0.4129, 0.806, 0.6158], ["O", 0.1692, 0.1455, 0.9879], ["O", 0.6755, 0.1607, 0.4894], ["O", 0.5455, 0.9134, 0.6344], ["O", 0.9115, 0.046, 0.7171], ["Sc", 0.8918, 0.236, 0.8143], ["O", 0.0266, 0.2436, 0.5487], ["Sc", 0.9122, 0.6459, 0.702], ["Sc", 0.9798, 0.9032, 0.9303], ["O", 0.388, 0.8078, 0.468], ["Sc", 0.0977, 0.7462, 0.7547], ["O", 0.5752, 0.1427, 0.6694], ["O", 0.2971, 0.935, 0.6309], ["Hf", 0.6832, 0.404, 0.7606], ["Sc", 0.1622, 0.6463, 0.9075], ["Sc", 0.3358, 0.1802, 0.8547], ["Sc", 0.3158, 0.7891, 0.8291], ["Sc", 0.1804, 0.2759, 0.7846], ["O", 0.9799, 0.0829, 0.837], ["Hf", 0.5026, 0.7476, 0.5108], ["O", 0.0443, 0.7515, 0.6914], ["O", 0.3151, 0.7264, 0.6614], ["O", 0.3077, 0.4075, 0.7838], ["O", 0.1719, 0.2928, 0.718], ["O", 0.0897, 0.4519, 0.8014], ["Sc", 0.5261, 0.9931, 0.9292], ["Sc", 0.6383, 0.2696, 0.5354], ["Sc", 0.7309, 0.8017, 0.8602], ["O", 0.2269, 0.4578, 0.67], ["Sc", 0.6689, 0.0635, 0.6136], ["O", 0.7466, 0.8547, 0.7974], ["Sc", 0.7207, 0.5554, 0.5153], ["O", 0.0057, 0.2558, 0.7689], ["Sc", 0.8413, 0.9196, 0.7484], ["O", 0.8292, 0.3778, 0.7887], ["O", 0.9065, 0.0751, 0.5046], ["O", 0.7548, 0.1374, 0.83], ["Sc", 0.0516, 0.3713, 0.6654], ["O", 0.5868, 0.6141, 0.9725], ["O", 0.4246, 0.5719, 0.7049], ["O", 0.2559, 0.2069, 0.5687], ["O", 0.4096, 0.3256, 0.715], ["O", 0.6059, 0.0923, 0.9715], ["O", 0.1085, 0.1349, 0.4579], ["O", 0.1555, 0.0721, 0.7641], ["O", 0.6142, 0.4466, 0.7078], ["O", 0.4026, 0.8347, 0.7737], ["O", 0.5863, 0.8963, 0.4966], ["O", 0.414, 0.7794, 0.5585], ["O", 0.8889, 0.8839, 0.8767], ["O", 0.9338, 0.0809, 0.9176], ["Hf", 0.8987, 0.1301, 0.5607], ["O", 0.7526, 0.0265, 0.5612], ["O", 0.8051, 0.2838, 0.5559], ["O", 0.2353, 0.3343, 0.4806], ["Sc", 0.5372, 0.601, 0.828], ["O", 0.3833, 0.6348, 0.8136], ["O", 0.5062, 0.8298, 0.9456], ["Sc", 0.4454, 0.5212, 0.5574], ["O", 0.105, 0.2901, 0.932], ["O", 0.5325, 0.7763, 0.7101], ["Sc", 0.0882, 0.9802, 0.8073], ["O", 0.6157, 0.676, 0.7749], ["O", 0.2307, 0.8511, 0.7259], ["O", 0.2141, 0.107, 0.8945], ["O", 0.0259, 0.5628, 0.8851], ["Hf", 0.362, 0.733, 0.7236], ["O", 0.0866, 0.4383, 0.5267], ["O", 0.502, 0.367, 0.5512], ["O", 0.8858, 0.5592, 0.5027], ["O", 0.0997, 0.0273, 0.6694], ["O", 0.5663, 0.7542, 0.8564], ["Sc", 0.3573, 0.5512, 0.649], ["O", 0.5616, 0.4461, 0.7963]]}, "definitions": "The barrier for holes is the channel's valence edge less the insulator's, and that for electrons is the insulator's conduction edge less the channel's. By our own rule, the glass's valence edge passes over one filled level for every 20 anions, which in oxides usually puts it 0.2 to 0.7 eV under the highest, and with nitrogen can put it further. Its conduction edge passes over up to as many empty levels that are spread over fewer than ten atoms.", "run_times": ["r²SCAN and HSE06 on the channel's crystal in our DFT code (8 atoms): 28 s on 16 vCPUs (AMD EPYC).", "melt, quench and vibrations of the glass with PET-MAD, 6 runs (102 atoms): 848 to 882 s each on 4 vCPUs (Intel Xeon).", "r²SCAN relaxation of the glass in our DFT code, 6 runs (102 atoms): 96 to 300 s each on 16 vCPUs (AMD EPYC, Intel Xeon).", "levels of the glass in our DFT code, once with HSE06 and twice with dielectric-dependent PBE0, 6 runs (102 atoms): 408 to 604 s each on 16 vCPUs (AMD EPYC, Intel Xeon).", "melt and quench of the insulator on the channel with PET-MAD, 10 runs (248 atoms): 587 to 1,002 s each on 16 vCPUs (AMD EPYC, Intel Xeon).", "r²SCAN relaxation of the stack in our DFT code, 10 runs (248 atoms): 270 to 643 s each on 16 vCPUs (AMD EPYC, Intel Xeon)."]}